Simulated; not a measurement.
{"fragment": "cyclo[CH2CHCHCHCHCH]", "formula": "C6H7", "face": "Mo₃Si(110)", "about": "Part of a network of reactions for the thermal atomic layer deposition of Mo3Si on itself. The slab was cut from the crystal at rev-vdW-DF2's lattice (a = 4.891 Å), and is 6.7 Å thick, with its lowest 44% of atoms held and Si outermost. In rev-vdW-DF2 it had the lowest surface energy of 15 endings of 5 low-index faces that aren't polar, each in its smallest cell, at chemical potentials midway between those of the film's equilibria with its two neighbouring solids. In rev-vdW-DF2's tests of this slab with Cl, CO and an adatom, a finer k-mesh than the energies' moved an energy of adsorption by up to 0.008 eV (0.5%), a wider cell (where the site was the same) by 0.005 eV (0.3%), and more held layers by 0.05 eV (3.1%), where the percentages are of those energies' mean size.", "method": "Plane-wave PAW DFT. rev-vdW-DF2 made the structures and vibrations, from starts that learned potentials proposed, and r²SCAN+rVV10, optB88-vdW and RPBE are single points on those structures. optB88-vdW is close kin to rev-vdW-DF2, so their agreement shows little, and RPBE has no dispersion, so it binds large fragments too weakly. A star marks what is adsorbed. Each fragment is alone in its cell on a clean face, where a film that grows is crowded and rough. Energies are electronic, with no zero-point energy unless they say so. The slab is Mo48Si24, with its lowest 32 atoms held, in a cell of 1.35 nm² by 22.5 Å, with a dipole correction. Its k-mesh is 2×2 shifted for structures and 3×3 shifted for energies, which are extrapolated from a Gaussian smearing of 0.2 eV. Each energy had a search for lower electronic states. rev-vdW-DF2's also tested for a magnet, and the other methods have spin only where it found one. Free molecules and solids were relaxed in rev-vdW-DF2 too, in cells and meshes of their own, and each method has one cutoff for them and the slab. Atoms count as bonded within 1.22 times the sum of their covalent radii plus 0.1 Å, and hollows of different stacking aren't told apart. Wavenumbers are with the slab held still, so by the reduced mass the stretch of a bond to one of its atoms is too low, by up to about half where that atom is much the lighter.", "search": "The learned potential PET-MAD relaxed 112 starts, which were made by docking it at random sites. It then tried 96 changes to the lowest. Another learned potential relaxed 144 more starts. DFT relaxed 5 of the proposed structures.", "known_errors": ["Against 9 binding energies of H, O and small molecules on Ru, Rh and Ir, derived from measurements, the mean absolute error was 0.33 eV (29% of the mean size) in rev-vdW-DF2, 0.49 (43%) in r²SCAN+rVV10, 0.33 (29%) in optB88-vdW and 0.29 (25%) in RPBE. In rev-vdW-DF2, all of them were too strong. RPBE's error is mostly that of NH₃ and two alkanes, which it binds too weakly or not at all. In rev-vdW-DF2, 7 differences between them of over 0.2 eV (0.61 on average) were 25% off, and 100% had the right sign. So rev-vdW-DF2 missed our pass mark (0.2 eV and 25%, with differences under 50% off and 85% right in sign). Trends between faces are barely tested. No measured case had a halogen, a precursor or a large ligand, or was on Mo or a compound.", "A random 75 early fragments were searched again, about three times as hard and from another seed. In rev-vdW-DF2 that found a state over 0.1 eV lower (3% of a mean formation energy) in 6 of them, by at most 0.8 eV. The larger ones among them had had about 50 to 65 starts on PET-MAD, where later ones have 112."], "first_starts_that_became_something_else_on_PET-MAD": {"cyclo[CCHCH2CHCHCH]* + H*": 1, "[CH]1[CH][CH]2[CH][CH]2[CH2]1*": 1}, "formation_energy_eV": {"reaction": "6 CH4(g) → cyclo[CH2CHCHCHCHCH]* + 8.5 H2(g)", "rev-vdW-DF2": 5.34, "r²SCAN+rVV10": 6.13, "optB88-vdW": 5.39, "RPBE": 7.45, "range": "2.11 eV, 35% of their mean size (0.79 eV without RPBE)", "signs": "agree"}, "in_rev-vdW-DF2": {"bonded": "C to 1 Mo (×3); C to 1 Si; C to 1 Mo and 1 Si", "bonds_to_the_slab_Å": {"C1–Mo(s)": [2.49], "C3–Mo(s)": [2.51], "C5–Si(s)": [1.93], "C10–Mo(s)": [2.19], "C12–Si(s)": [2.12], "C12–Mo(s)": [2.59]}, "own_bonds_Å": {"C1–C3": 1.39, "C3–C5": 1.5, "C5–C7": 1.53, "C7–C10": 1.52, "C1–C12": 1.48, "C10–C12": 1.49}, "bader_charge_e": -1.25, "bader_charges_e": {"C1": -0.14, "C3": -0.14, "C5": -0.56, "C7": 0.06, "C10": -0.22, "C12": -0.43}, "work_function_eV": {"clean": 4.7, "with_it": 4.13}, "d_band_centre_of_the_bonded_atoms_when_clean_eV": -0.28, "largest_move_of_a_slab_atom_Å": 0.22, "poses_and_their_eV_above_it_on_the_structures_mesh": [["C to 1 Mo (×3); C to 1 Si; C to 1 Mo and 1 Si", 0.0], ["C to 1 Mo (×3); C to 1 Si (×2)", 0.28], ["C to 1 Mo (×4); C to 1 Si", 0.39]], "structure_Å": "C1 0.00 0.00 1.86; H2 0.79 -0.70 2.13; C3 0.24 1.37 1.89; H4 1.26 1.72 2.10; C5 -0.88 2.35 1.92; H6 -0.59 3.28 2.42; C7 -2.16 1.73 2.49; H8 -3.00 2.44 2.39; H9 -2.02 1.54 3.57; C10 -2.50 0.43 1.78; H11 -3.41 -0.05 2.17; C12 -1.37 -0.54 1.68; H13 -1.56 -1.48 2.22; Mo(s) 0.60 0.63 -0.48; Si(s) -1.06 2.68 0.03; Mo(s) -2.65 0.30 -0.40; Si(s) -0.98 -1.65 -0.07"}, "run_times": ["a search for a fragment's poses with the learned potential PET-MAD (85 atoms): 749 s on 16 vCPUs (Intel Xeon).", "relaxations with a learned potential, and not DFT (85 atoms): 40 s on one shared H100.", "rev-vdW-DF2 relaxation of a slab, 6 runs (72 to 85 atoms): 31 to 362 s each on 16 vCPUs (AMD EPYC, Intel Xeon).", "rev-vdW-DF2 single point on a slab, with a search for lower electronic states, 3 runs (72 to 85 atoms): 19 to 388 s each on 16 vCPUs (AMD EPYC, Intel Xeon).", "r²SCAN+rVV10 single point on a slab, with a search for lower electronic states, 2 runs (72 to 85 atoms): 95 to 174 s each on 16 vCPUs (AMD EPYC).", "optB88-vdW single point on a slab, with a search for lower electronic states, 2 runs (72 to 85 atoms): 30 to 140 s each on 16 vCPUs (AMD EPYC, Intel Xeon).", "RPBE single point on a slab, with a search for lower electronic states, 2 runs (72 to 85 atoms): 39 to 57 s each on 16 vCPUs (AMD EPYC, Intel Xeon).", "rev-vdW-DF2 force constants of an adsorbate by finite differences in the DFT code, 3 runs (85 atoms): 383 to 1,606 s each on 16 vCPUs (AMD EPYC, Intel Xeon)."]}